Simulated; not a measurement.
{"formula": "AlH3", "space_group": "Cmcm", "property": "band gap", "method": {"name": "HSE06, without phonons or spin–orbit coupling, but for the values that name the coupling", "program": "dft"}, "notes": ["HSE06's band edges were sought on its k-mesh, at points where the ground state's bands lie at or near their edges, and where its own levels pointed to a narrower gap. So a place that symmetry doesn't fix is usually taken from those bands, and is only rough.", "Coordinates of k are in the reciprocal axes of the conventional cell."], "values": {"band_gap_eV": 4.06, "gap_type": "indirect", "valence_top_at": "Γ", "conduction_bottom_at": "near k = (0.67, 0, 0.2)", "least_direct_gap_eV": 4.49, "least_direct_gap_at": "near k = (0.67, 0, 0)", "band_gap_with_spin_orbit_eV": 4.06}, "measured": ["Measured on AlH3 (R-3c): optical gap 3.72 eV (powder, UV-vis diffuse reflectance absorption edge)."], "structure": {"cell": {"a": 6.475, "b": 11.053, "c": 6.55}, "sites": [["Al", "4a", 0, 0, 0], ["Al", "8d", 0.25, 0.25, 0], ["H", "4c", 0, 0.0436, 0.25], ["H", "8f", 0, 0.2858, 0.0554], ["H", "8g", 0.2064, 0.7143, 0.25], ["H", "16h", 0.1907, 0.1024, 0.5499]], "relaxed_in": "r²SCAN", "starting_structure": "a calculated one from the Materials Project"}, "ground_state": {"method": "r²SCAN", "program": "dft", "energy_above_hull_meV_per_atom": 0, "band_gap_eV": 3.58, "magnetic_order": "none"}, "notes_on_the_results": {"notes": ["Spin–orbit coupling doesn't change the gap in r²SCAN on this structure, and so is taken not to change HSE06's."], "on_the_method": {"known_error": "In our tests on crystals other than halides to which it gave 4 to 6 eV, HSE06 missed 14 measured band gaps by 0.4 eV on average, nearly always too narrow, and 28 edges of absorption by as much, either way."}}, "run_times": {"this_property": ["HSE06 single point with band energies (24 atoms, 3×3×3 k-mesh, bands at 4 k-points): 13 s on 16 vCPUs (AMD EPYC).", "r²SCAN+SOC single point with band energies (24 atoms, 36 k-points, with a search for the band edges over many further k-points): 8 s on 16 vCPUs (AMD EPYC).", "Together these used 5.6 vCPU-minutes.", "Of these, the runs added for a study of the band edges with spin–orbit coupling (methods run: r²SCAN+SOC) used 2.1 vCPU-minutes.", "A calculation may also rest on runs that weren't added for it."]}}